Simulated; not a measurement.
{"formula": "SrPd4AlSn2", "space_group": "R-3m", "property": "Mössbauer parameters", "of": {"nucleus": "119Sn"}, "method": {"name": "r²SCAN", "program": "dft", "known_error": "In our tests its isomer shifts missed 27 measured ones by 0.12 mm/s on average, and its splittings were typically a quarter off, and too large for tin(II)."}, "notes": ["The parameters are for atoms at rest. Velocities are for the γ ray of 23.87 keV. The splitting has the sign of eQVzz, for the excited level's tabulated quadrupole moment Q of −132 mb (Stone, IAEA, INDC(NDS)-0833, 2021).", "The isomer shift is against CaSnO₃ or SnO₂, from the density at the nucleus by a straight line that is fitted to the measured shifts of 27 sites. How well it ranks similar crystals hasn't been tested.", "Spin–orbit coupling is left out, which can move the gradients at and beside Sn. In our tests it moved some heavy elements' by next to nothing, and Bi's in Bi₂Se₃ by over half."], "structure": {"cell": {"a": 4.495, "c": 27.555}, "sites": [["Sr", "3a", 0, 0, 0], ["Pd", "6c", 0, 0, 0.1411], ["Pd", "6c", 0, 0, 0.4113], ["Al", "3b", 0, 0, 0.5], ["Sn", "6c", 0, 0, 0.243]], "relaxed_in": "r²SCAN", "starting_structure": "a calculated one from the Alexandria database"}, "values": {"sites": {"Sn": {"isomer_shift_mm_per_s": 1.68, "quadrupole_splitting_mm_per_s": -0.58, "Vzz_1e21_V_per_m2": 6.96, "asymmetry": 0, "Vzz_axis": "along c (towards a neighbouring Pd)"}}}, "ground_state": {"method": "r²SCAN", "program": "dft", "energy_above_hull_meV_per_atom": 80, "magnetic_order": "none"}, "notes_on_the_results": {"notes": ["By Löwdin's projections, Sn's valence shell holds 1.31 s and 2.80 p electrons, of which the p orbital along the axis of Vzz holds 0.94 electrons, and the two across it 0.93 each on average. These counts move charge from anions to cations, so they compare only between sites with like neighbours, and to about 0.03 electron. In our tests an imbalance of under 0.2 electron followed the gradient poorly. In a few test crystals an s electron was worth about +3.6 mm/s of shift, and a p electron −0.4."]}, "run_times": {"this_property": ["r²SCAN single point with electric field gradients, 2 runs (8 atoms): 9 s (1,372 k-points) and 12 s (2,700 k-points) on 16 vCPUs (AMD EPYC).", "r²SCAN single point (8 atoms, 722 k-points): 14 s on 4 vCPUs (AMD EPYC).", "Together these used 6.5 vCPU-minutes."]}}